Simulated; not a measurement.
{"formula": "CaZrO3", "space_group": "Pnma", "property": "surface energy and band edges", "of": {"face": "(0 1 0)", "terminations": ["CaO, with O at 1.54 Å beneath it as cut", "O, with Zr at 0.46 Å beneath it as cut"]}, "method": {"name": "r²SCAN on a slab, with HSE06 for the band edges that are marked so", "program": "dft", "known_error": "In our tests on ten faces, ionisation energies were on average 0.4 eV off in HSE06 and 0.8 in r²SCAN, and up to 1.1 and 1.7 too low (MgO), and seven faces' affinities 0.3 and 0.4 eV off on average, and up to 0.9 and 1.2; the surface energy is untested."}, "notes": ["The band edges are the crystal's own, and leave out the face's states in the gap, which either side may hold.", "The cut breaks 18.6 Ca–O (2.35 to 2.86 Å) and 6.2 Zr–O (2.11 Å) bonds per nm², for the two new faces together.", "The slab's two sides differ, so its energy and stress are their means, and any pair of numbers is in the order of the terminations.", "The slab is bare and stoichiometric. A learned potential (PET-OMat) chose its cut and starting positions, from which r²SCAN relaxed it, with its middle held. A reconstruction may have been missed.", "The remaining notes are on the crystal's structure and ground state.", "The gap in r²SCAN is typically 20 to 30% too narrow, by our tests."], "caution": "The crystal's structure or ground state is in some doubt; see the notes after the results.", "structure": {"cell": {"a": 5.77, "b": 8.013, "c": 5.579}, "sites": [["Ca", "4c", 0.0516, 0.25, 0.4861], ["Zr", "4a", 0, 0, 0], ["O", "4c", 0.4583, 0.25, 0.6079], ["O", "8d", 0.2002, 0.5573, 0.6976]], "relaxed_in": "r²SCAN", "starting_structure": "a measured one from the Crystallography Open Database", "slab": {"atoms": 60, "thickness_A": 24.0, "surface_cell": {"a": 5.58, "b": 5.77, "gamma": 90.0}}}, "values": {"mean_surface_energy_J_per_m2": 1.3, "ionisation_energy_eV": [5.0, 6.32], "electron_affinity_eV": [0.42, 1.74], "ionisation_energy_hse06_eV": [5.72, 6.98], "electron_affinity_hse06_eV": [0.08, 1.34], "filled_surface_states_above_valence_top_eV": 0.66, "empty_surface_states_below_conduction_bottom_eV": 0.32, "mean_tensile_surface_stress_averaged_over_directions_N_per_m": 0.3, "outer_atoms_move_out_from_slab_middle_A": [{"Ca": -0.21, "O": -0.04}, {"O": -0.1}]}, "ground_state": {"method": "r²SCAN", "program": "dft", "energy_above_hull_meV_per_atom": 0, "magnetic_order": "none"}, "notes_on_the_results": {"notes": ["The remaining notes are on the crystal's structure and ground state.", "Learned potentials relaxed some other structures of this formula and put them higher, and DFT didn't calculate them, so one may still be lower."]}, "run_times": {"this_property": ["The learned potential PET-OMat, first guess at the structure, which DFT may not use (20 atoms): 9 s on 4 vCPUs (Intel Xeon).", "The learned potential PET-OMat, screening and relaxations of candidate slabs, 3 runs (at most 128 atoms): from 53 s (1 face) to 5.3 min (13 faces) on 16 vCPUs, summing to 7.2 min.", "r²SCAN relaxation in a fixed cell, 6 runs (cell with vacuum): from 52 s (40 atoms, 6 k-points, 4 steps) to 3.5 min (60 atoms, 6 k-points, 6 steps) on 16 vCPUs, summing to 10 min.", "r²SCAN single point, 8 runs: from 14 s (20 atoms, 48 k-points) to 1.9 min (40 atoms, 12 k-points, cell with vacuum) on 4 vCPUs, summing to 6.5 min.", "r²SCAN single point, 5 runs (cell with vacuum): from 17 s (40 atoms, 16 k-points) to 51 s (60 atoms, 16 k-points) on 16 vCPUs (AMD EPYC), summing to 2.9 min.", "r²SCAN single point with band energies, 3 runs (60 atoms, cell with vacuum): from 2.0 min (16 k-points, bands at 28 k-points) to 2.5 min (12 k-points, bands at 22 k-points) on 16 vCPUs (AMD EPYC), summing to 6.8 min.", "r²SCAN single point with band energies, 2 runs (20 atoms, bands at 1 k-point): 12 s (24 k-points) and 14 s (36 k-points) on 4 vCPUs (Intel Xeon).", "HSE06 single point with band energies (20 atoms, 24 k-points, bands at 2 k-points): 58 s on 16 vCPUs (Intel Xeon).", "HSE06 single point, 3 runs (40 atoms, cell with vacuum): from 3.4 min (9 k-points) to 5.5 min (6 k-points) on 16 vCPUs, summing to 13 min.", "Together these used 11 vCPU-hours.", "These runs were for 3 cuts of its faces together."]}}